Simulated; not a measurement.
{"formula": "ErP", "space_group": "Fm-3m", "property": "surface energy and work function", "of": {"face": "(1 1 0)", "termination": "ErP, with ErP at 1.98 Å beneath it as cut"}, "method": {"name": "r²SCAN on a slab", "program": "our DFT code", "known_error": "In our r²SCAN tests, work functions were 0.2 eV too low on average and up to 0.7 (37 faces of 16 crystals), and five elements' mean surface energies within 21% of measurement; compounds' are untested."}, "notes": ["The surface stress is rough: in our test on one face of a metal, it went from 0.8 to 1.9 N/m with the mesh and the thickness.", "The cut breaks 18.0 Er–P (2.80 Å) bonds per nm², for the two new faces together.", "The slab is bare and stoichiometric. A learned potential (PET-OMat) chose its cut and starting positions, from which r²SCAN relaxed it. A reconstruction may have been missed, and no other thickness was tried.", "The remaining notes are on the crystal's structure and ground state.", "Er is calculated as trivalent, with its 4f electrons held in the core, so their moment and levels are left out. Its PAW file is pslibrary's, regenerated with an added f projector that was set by agreement with VASP."], "values": {"surface_energy_J_per_m2": 1.69, "work_function_eV": 3.93, "tensile_surface_stress_averaged_over_directions_N_per_m": 1.0, "outer_atoms_move_out_from_slab_middle_A": {"Er": -0.2, "P": 0.04}}, "structure": {"cell": {"a": 5.605}, "sites": [["Er", "4a", 0, 0, 0], ["P", "4b", 0.5, 0.5, 0.5]], "relaxed_in": "r²SCAN", "starting_structure": "a calculated one from the Materials Project", "slab": {"atoms": 16, "thickness_A": 15.9, "surface_cell": {"a": 3.96, "b": 5.61, "gamma": 90.0}}}, "ground_state": {"method": "r²SCAN", "program": "our DFT code", "energy_above_hull_meV_per_atom": 0, "magnetic_order_without_4f_moments": "none"}, "repeats": [{"of": "a slab", "report": ["VASP repeated this slab, with its atoms where our DFT code left them. Its figures, with our DFT code's in brackets, are: surface energy 1.68 J/m² (1.69 J/m²); surface stress 1.0 N/m (1.0 N/m); work function 3.93 eV (3.93 eV).", "Its runs were for 2 slabs together.", "The f projector that our DFT code uses for Er was set by agreement with VASP, so the two codes aren't wholly independent here."]}], "notes_on_the_results": {"notes": ["Another cut of this face gives 1.34 J/m²."]}, "run_times": {"this_property": ["The learned potential PET-OMat, first guess at the structure, which DFT may not use (2 atoms): 9 s on 4 vCPUs (AMD EPYC).", "The learned potential PET-OMat, screening and relaxations of candidate slabs, 3 runs (at most 112 atoms): from 32 s to 34 s (both of those: 1 face) on 16 vCPUs (AMD EPYC), summing to 1.7 min.", "Our DFT code, r²SCAN relaxation in a fixed cell, 4 runs (cell with vacuum): from 12 s (12 atoms, 100 k-points, 4 steps) to 30 s (20 atoms, 60 k-points, 5 steps) on 16 vCPUs (AMD EPYC), summing to 85 s.", "Our DFT code, r²SCAN single point, 5 runs: from 27 s (2 atoms, 4,704 k-points) to 66 s (4 atoms, 2,352 k-points) on 4 vCPUs (AMD EPYC), summing to 4.0 min.", "Our DFT code, r²SCAN single point, 3 runs (cell with vacuum): from 17 s (16 atoms, 140 k-points) to 35 s (32 atoms, 70 k-points) on 16 vCPUs (AMD EPYC), summing to 83 s.", "Together these used 88 vCPU-minutes.", "These runs were for 4 cuts of its faces together."]}}